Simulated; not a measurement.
{"formula": "La3Ce2PuN6", "space_group": "C2/m", "property": "Bader charges", "method": {"name": "r²SCAN, with Bader's analysis of the density", "program": "our DFT code", "known_error": "In our tests on over 100 crystals, our DFT code's and VASP's mean charges of an element differed by 0.01 e in the median, and by about 0.3 e at most, in perchlorates, where our DFT code's match a calculation with all the electrons."}, "notes": ["A Bader charge is not an oxidation state: in a salt it's usually smaller, and in an alloy it also counts how the atoms share the space.", "Our own script averages the atoms' charges, and gives any maximum of the density on a bond between two like atoms of a non-metal or metalloid to those atoms.", "Electrons between the atoms, as in an electride, count as an atom's unless the density has a maximum there.", "The values leave out spin–orbit coupling.", "The remaining notes are on the crystal's structure and ground state.", "r²SCAN leaves the 4f electron of trivalent Ce at the Fermi level, which can make an insulator a metal. A partly filled 4f shell has several states in r²SCAN, and a calculation can end in one that is up to 0.1 eV per atom above the lowest.", "A partly filled 5f shell has several states in r²SCAN, and a calculation can end in one that is up to 0.1 eV per atom above the lowest, with another gap and another ranking of the magnetic orders. In our tests, r²SCAN's volumes for metals with moments on plutonium ran from 6% too small to 10% too large.", "The ground state's moments on plutonium are the spins alone, without the orbital moments that spin–orbit coupling brings. The real moments on plutonium, and their order, may be quite different, and in many such metals they vanish.", "DFT can miss strong correlation in the 5f bands of plutonium, so the real states at the Fermi level may be quite different.", "r²SCAN can give a metal moments that are too large, or that the real one lacks, and can choose the wrong order."], "caution": "The crystal's structure or ground state is in some doubt; see the notes after the results.", "values": {"mean_charges_e": {"La": 1.67, "Ce": 1.85, "Pu": 1.86, "N": -1.76}, "mean_basin_volumes_Å3": {"La": 20.1, "Ce": 17.8, "Pu": 18.2, "N": 15.2}}, "structure": {"cell": {"a": 6.293, "b": 10.904, "c": 6.334, "beta": 109.35}, "sites": [["La", "2a", 0, 0, 0], ["La", "4g", 0, 0.3335, 0], ["Ce", "4h", 0, 0.167, 0.5], ["Pu", "2d", 0, 0.5, 0.5], ["N", "4i", 0.2469, 0, 0.7298], ["N", "8j", 0.2397, 0.3349, 0.7271]], "relaxed_in": "r²SCAN", "starting_structure": "a calculated one from the Alexandria database"}, "ground_state": {"method": "r²SCAN", "program": "our DFT code", "energy_above_hull_meV_per_atom": 12, "magnetic_order": "ferromagnetic", "kind_of_order_is_decided_in_this_method": false}, "notes_on_the_results": {"notes": ["The remaining notes are on the crystal's structure and ground state.", "The magnetic order is undecided, since an order that lay near or below parallel spins in rougher runs has no final run on this structure.", "A distortion to a lower symmetry shifts atoms by up to 0.02 Å, which is averaged out in the structure that is given."]}, "run_times": {"this_property": ["Our DFT code, r²SCAN single point with Bader charges (24 atoms, 256 k-points, spin-polarised): 16 min on 16 vCPUs (Intel Xeon)."]}}